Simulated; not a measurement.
{"formula": "La2NICl2", "space_group": "C2/m", "property": "spin–orbit splittings at the band edges", "method": {"name": "r²SCAN with spin–orbit coupling", "program": "dft", "known_error": "In our tests on 11 semiconductors with no atom heavier than tellurium, r²SCAN's split-off energies were typically 5% under the measured ones (in Carrier and Wei, arXiv:cond-mat/0403409), while its gaps are usually too narrow, and its spin splittings have had only one test against measurement (Sakano et al., arXiv:1205.3005)."}, "notes": ["The bands, and so the gap, were made self-consistent with spin–orbit coupling, with no atom moved.", "The crystal has an inversion, which with time reversal keeps every level twofold, so no band's spins are split.", "Coordinates of k are in the reciprocal axes of the conventional cell.", "The remaining notes are on the crystal's structure and ground state.", "The gap of a halide in r²SCAN+rVV10 is typically 25 to 35% too narrow, by our tests."], "structure": {"cell": {"a": 16.007, "b": 4.159, "c": 11.221, "beta": 116.54}, "sites": [["La", "4i", 0.0941, 0, 0.4531], ["La", "4i", 0.3695, 0, 0.2206], ["N", "4i", 0.0717, 0, 0.6484], ["I", "4i", 0.1413, 0, 0.0205], ["Cl", "4i", 0.2728, 0, 0.3903], ["Cl", "4i", 0.4392, 0, 0.7402]], "relaxed_in": "r²SCAN+rVV10", "starting_structure": "a calculated one from the Open Quantum Materials Database"}, "values": {"r²SCAN_gap_without_the_coupling_eV": 2.3, "r²SCAN_gap_with_the_coupling_eV": 2.3, "valence_top_at": "zone-boundary point k = (0.5, 0.5, 0)", "conduction_bottom_at": "zone-boundary point k = (1, 0, 0)", "valence_spin_splitting_meV": 0, "valence_spin_splitting_coefficient_α_eV_Å": 0, "conduction_spin_splitting_meV": 0, "conduction_spin_splitting_coefficient_α_eV_Å": 0}, "ground_state": {"method": "r²SCAN+rVV10", "program": "dft", "energy_above_hull_meV_per_atom": 55, "magnetic_order": "none"}, "notes_on_the_results": {"notes": ["Without the coupling, neither edge is a threefold level that lies clear of the other bands, so no split-off energy is given."]}, "run_times": {"this_property": ["r²SCAN single point, 2 runs (12 atoms): 19 s (36 k-points) and 32 s (120 k-points) on 4 vCPUs (Intel Xeon).", "r²SCAN single point with band energies (12 atoms, 36 k-points, bands at 86 k-points): 16 s on 16 vCPUs (Intel Xeon).", "r²SCAN single point with band energies (12 atoms, 36 k-points, bands at 32 k-points): 26 s on 4 vCPUs (Intel Xeon).", "r²SCAN+SOC single point with band energies (12 atoms, 36 k-points, with a search for the band edges over many further k-points): 26 s on 16 vCPUs (Intel Xeon).", "Together these used 16 vCPU-minutes."]}}